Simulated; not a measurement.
{"formula": "CuHg2InSe4", "space_group": "Cm", "property": "surface energy and work function", "of": {"face": "(0 0 1)", "terminations": ["half a plane of Cu, with Se at 1.18 Å beneath it as cut", "half a plane of Cu, with Hg at 0.84 Å beneath it as cut"]}, "method": {"name": "r²SCAN+rVV10 on a slab", "program": "dft", "known_error": "In our r²SCAN tests, work functions were 0.2 eV too low on average and up to 0.7 (37 faces of 16 crystals), and five elements' mean surface energies within 21% of measurement; compounds' are untested."}, "notes": ["The surface stress is rough: in our test on one face of a metal, it went from 0.8 to 1.9 N/m with the mesh and the thickness.", "The cut leaves half of one plane on each side, and a face that ends in a whole plane can have very different values.", "The cut breaks 6.1 Cu–Se (2.41 to 2.47 Å) and 3.0 Hg–Se (2.72 Å) bonds per nm², for the two new faces together.", "The slab's two sides differ, so its energy and stress are their means, and any pair of numbers is in the order of the terminations.", "The slab is bare and stoichiometric. A learned potential (PET-OMat) chose its cut and starting positions, from which r²SCAN+rVV10 relaxed it, with its middle held. A reconstruction may have been missed, and no other thickness was tried.", "The values leave out spin–orbit coupling.", "The remaining notes are on the crystal's structure and ground state.", "r²SCAN+rVV10 puts Cu's and Ag's filled d levels too high, so such a compound's gap is typically 0.6 to 1.1 eV too narrow, and can close."], "caution": "Some of these results are doubtful; see the notes after them.", "values": {"mean_surface_energy_J_per_m2": 0.41, "work_function_eV": [6.06, 3.78], "mean_tensile_surface_stress_averaged_over_directions_N_per_m": 0.0, "outer_atoms_move_out_from_slab_middle_A": [{"Cu": -1.39}, {"Cu": -1.45}]}, "structure": {"cell": {"a": 15.661, "b": 4.196, "c": 7.25, "beta": 117.41}, "sites": [["Cu", "2a", 0, 0, 0], ["Hg", "2a", 0.2389, 0, 0.8703], ["Hg", "2a", 0.7381, 0, 0.4204], ["In", "2a", 0.4905, 0, 0.4642], ["Se", "2a", 0.0486, 0, 0.72], ["Se", "2a", 0.3045, 0, 0.2897], ["Se", "2a", 0.5506, 0, 0.184], ["Se", "2a", 0.8269, 0, 0.8231]], "relaxed_in": "r²SCAN+rVV10", "starting_structure": "a calculated one, made by putting other elements into a structure from the Materials Project or the Crystallography Open Database and relaxing it with the learned potential PET-OMat", "slab": {"atoms": 32, "thickness_A": 12.9, "surface_cell": {"a": 8.11, "b": 8.39, "gamma": 105.0}}}, "ground_state": {"method": "r²SCAN+rVV10", "program": "dft", "energy_above_hull_meV_per_atom": 32, "magnetic_order": "none"}, "notes_on_the_results": {"notes": ["Relaxing moves Cu atoms by up to 1.5 Å, so the values are of a face that has rearranged, and may no longer end as it was cut.", "The slab has a gap of 0.11 eV, at whose middle the Fermi level is taken.", "Another cut of this face gives 0.39 J/m², as the mean of its two sides."]}, "run_times": {"this_property": ["The learned potential PET-OMat, first guess at the structure, which DFT may not use (8 atoms): 9 s on 4 vCPUs (AMD EPYC).", "The learned potential PET-OMat, screening and relaxations of candidate slabs, 3 runs (at most 112 atoms): from 47 s (1 face) to 4.6 min (14 faces) on 16 vCPUs (AMD EPYC), summing to 6.6 min.", "r²SCAN+rVV10 relaxation in a fixed cell (32 atoms, 25 k-points, cell with vacuum, 7 steps): 2.7 min on 16 vCPUs (AMD EPYC).", "r²SCAN+rVV10 single point, 2 runs: 93 s (16 atoms, 539 k-points) and 1.9 min (32 atoms, 49 k-points, cell with vacuum) on 16 vCPUs (AMD EPYC).", "r²SCAN+rVV10 single point with band energies (32 atoms, 49 k-points, bands at 20 k-points, cell with vacuum): 2.2 min on 16 vCPUs (AMD EPYC).", "r²SCAN+rVV10 relaxation in a fixed cell, 4 runs (cell with vacuum): from 48 s (16 atoms, 45 k-points, 6 steps) to 3.0 min (32 atoms, 25 k-points, 13 steps) on 16 vCPUs (AMD EPYC), summing to 8.1 min.", "r²SCAN+rVV10 single point, 6 runs: from 41 s (16 atoms, 91 k-points, cell with vacuum) to 2.1 min (16 atoms, 560 k-points) on 16 vCPUs (AMD EPYC), summing to 9.2 min.", "r²SCAN+rVV10 single point (16 atoms, 539 k-points): 8 s on one H100 GPU.", "r²SCAN+rVV10 single point with band energies, 2 runs (cell with vacuum): 56 s (16 atoms, 91 k-points, bands at 32 k-points) and 3.1 min (32 atoms, 49 k-points, bands at 20 k-points) on 16 vCPUs (AMD EPYC).", "Together these used 9.7 vCPU-hours and 8 s of an H100.", "These runs were for 5 cuts of its faces together."]}}